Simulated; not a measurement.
{"formula": "VFeCu", "space_group": "Cmcm", "property": "magnetic ground state among collinear orders", "method": {"name": "r²SCAN", "program": "dft", "known_error": "On metals of V to Ni other than oxides and halides in our tests, it told rightly whether a magnet has a net moment or is an antiferromagnet in 82 of 96, made strong magnets' net moments 14% too large on average, and gave moments to 13 of 22 that have no magnetic order. Its competing phases and elements may have used any of our builds. Put on one zero, their energies agreed within 0.13 meV per atom in nine of ten, but about one magnetic run in fifty ended in another state."}, "notes": ["The moments are spins alone, and a site's is that within a sphere whose radius is about 0.4 of its atom's shortest bond.", "Moments that are too large can reverse the polarisation's sign, as they do in iron.", "r²SCAN puts the magnetic metals Cr, Fe and Co too low in energy beside many of their compounds, so one that has been made can seem unstable, most of all where that element is among its competing phases.", "In our tests r²SCAN made most magnetic metals' net moments too large, a few by over half. A weak moment can be several times too large, and even a large one may not be real.", "r²SCAN's large moments on V made several metals' volumes over 5% too large in our tests."], "caution": "Some of these results are doubtful; see the notes after them.", "structure": {"cell": {"a": 3.041, "b": 12.246, "c": 3.975}, "sites": [["V", "4c", 0, 0.085, 0.25], ["Fe", "4c", 0, 0.4203, 0.25], ["Cu", "4c", 0, 0.756, 0.25]], "relaxed_in": "r²SCAN", "starting_structure": "a calculated one from the Alexandria database"}, "values": {"magnetic_order": "ferrimagnetic", "kind_of_order_is_decided_in_this_method": true, "net_moment_μB_per_formula_unit": 0.44, "magnetisation_T": 0.14, "site_moments_μB": {"V": -1.52, "Fe": 2.42, "Cu": -0.06}, "spin_polarisation_at_fermi_level_percent": -34, "list_of_orders": [{"order": "the ground state's order (spins opposed in all of the Fe–V pairs at 2.50 Å, all at 2.53 Å, none of the Fe–Fe pairs at 3.04 Å and all of the Fe–V pairs at 4.10 Å)", "energy_meV_per_magnetic_atom": 0}, {"order": "spins opposed in all of the Fe–V pairs at 2.50 Å, all at 2.53 Å, none of the Fe–Fe pairs at 3.04 Å and none of the Fe–V pairs at 4.10 Å", "energy_meV_per_magnetic_atom": 27}, {"order": "spins opposed in all of the Fe–V pairs at 2.50 Å, none at 2.53 Å, none of the Fe–Fe pairs at 3.04 Å and all of the Fe–V pairs at 4.10 Å (1.0 μB on V)", "energy_meV_per_magnetic_atom": 72}]}, "ground_state": {"method": "r²SCAN", "program": "dft", "energy_above_hull_meV_per_atom": 128}, "notes_on_the_results": {"notes": ["By their coarse meshes of k-points, the list's energies can be several meV off.", "The polarisation is averaged over about 0.1 eV, and is negative since it favours the minority spin.", "The crystal's relaxation began in space group C2/m with 6 atoms in the primitive cell, and ended within 0.03 Å of the higher symmetry of space group Cmcm.", "Spins are opposed in all of the Fe–V pairs at 2.50 Å and in all at 2.53 Å.", "This is the lowest state found from 26 collinear starts. The list's distances and energies, per V or Fe atom, are from rougher runs with fewer k-points, on the structure relaxed from parallel spins. Some spins of a parallel start turned over by themselves, so there is no relaxed parallel state to compare with. The list leaves out further states, from +99 up."]}}